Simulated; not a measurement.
{"material": "amorphous Ti₀.₉Sn₀.₁O₁.₇₁N₀.₁₉ on GaN", "family": "amorphous insulators on GaN and silicon carbide", "design": {"channel": "GaN", "host": "Ti", "guest": "Sn", "share": 0.1, "nitrogen": 0.1}, "what": "one periodic stack of amorphous Ti₀.₉Sn₀.₁O₁.₇₁N₀.₁₉ and GaN(0001), with two interfaces", "formula": "Ga120Sn4Ti35H18N128O75", "method": "Quenched from the melt with the learned potential PET-MAD, and partly relaxed in r²SCAN with the channel's inner planes held. The barriers use this stack's line-up, HSE06 edges for the channel, and dielectric-dependent PBE0 edges for the vibrating glass. The channel is two mirrored halves, whose backs are capped with hydrogen and face each other across a gap.", "check_against_measurements": {"summary": "Barriers for holes were compared with 18 photoemission values from three groups, mostly of simple oxides on GaN. A change of insulator within one group's values was 0.63 eV off, against 1.03 eV for predicting no change, but among the metal oxides alone it was hardly better than predicting no change. Barriers for electrons failed the same check (1.6 eV off, no better than no change), and oxynitrides, the interface's own dipole and the other properties are unchecked.", "properties": {"barrier for holes": {"bar": "missed, with an error in a change of 0.63 eV, where 0.5 was allowed and predicting no change gives 1.03", "least_change_taken_as_resolved": "0.65 eV"}}, "failed": {"barrier for electrons": "an error in a change of 1.63 eV, against a bar of 0.50 and 1.60 for predicting no change"}}, "known_limit": "Against 12 measured cases on GaN and SiC, ten of this method's conduction edges were within about 0.8 eV, as often high as low. MgO's was about 3 eV too low, and that of an oxide of Al and Ti 1.5 eV too high. So a change in the barrier for electrons between insulators was no better than predicting none.", "caveats": ["By our own rule, a cell is partly crystallised if its cations' strongest Bragg peak is over half a perfect crystal's. Glassy ones have 0.15 to 0.4 of it, and some lie between.", "The hybrid's gaps of these glasses can miss those of real films by about 2 eV either way. Silica's is 9.9 eV against a measured 8.9 (Afanas'ev and Stesmans, 2000), and MgO's barriers on GaN are 2.3 eV for holes and 0.1 for electrons, against a measured 1.2 and 2.8 (Supardan and colleagues, 2019)."], "against_photoemission": "This very pair wasn't compared. In the check's TiO₂ on GaN, the insulator's conduction edge over the channel's valence edge is 0.53 eV above one group's measured value, and the barrier for holes is 0.34 eV above one group's measured value. Nitrogen moves the valence edge, and this design may miss by another amount.", "quench_ps": 14.4, "partly_crystallised": false, "strongest_bragg_peak_of_the_cations": 0.359, "barriers_ev": {"electrons": 0.288, "holes": 0.371}, "r2scan_gap_at_one_k_point_ev": 1.66, "largest_force_left_ev_angstrom": 0.132, "structure_from_learned_potential": {"lattice_angstrom": [[9.567, 5.524, 0.0], [-9.567, 5.524, 0.0], [0.0, 0.0, 45.789]], "sites_fractional": [["Ga", 0.9902, 0.493, 0.613], ["Ga", 0.1629, 0.8314, 0.6131], ["Ga", 0.9919, 0.9974, 0.6109], ["Ga", 0.1605, 0.3321, 0.6122], ["Ga", 0.3304, 0.6626, 0.6123], ["Ga", 0.3298, 0.1615, 0.6131], ["Ga", 0.4923, 0.4918, 0.6132], ["Ga", 0.6612, 0.8297, 0.6144], ["Ga", 0.4941, 0.996, 0.6129], ["Ga", 0.6602, 0.3289, 0.6113], ["Ga", 0.8267, 0.6611, 0.6119], ["Ga", 0.8249, 0.1606, 0.6129], ["N", 0.1604, 0.6612, 0.6002], ["N", 0.3288, 0.9957, 0.598], ["N", 0.1634, 0.1648, 0.5996], ["N", 0.328, 0.4964, 0.5978], ["N", 0.4961, 0.8306, 0.5989], ["N", 0.4934, 0.3275, 0.5974], ["N", 0.6593, 0.6626, 0.5997], ["N", 0.8235, 0.995, 0.5977], ["N", 0.6606, 0.1615, 0.5984], ["N", 0.8283, 0.496, 0.5974], ["N", 0.9952, 0.8303, 0.5991], ["N", 0.9914, 0.3273, 0.5985], ["Ga", 0.1659, 0.6657, 0.5568], ["Ga", 0.3334, 0.9999, 0.556], ["Ga", 0.1672, 0.1669, 0.5564], ["Ga", 0.333, 0.4996, 0.5559], ["Ga", 0.5001, 0.8334, 0.5564], ["Ga", 0.4991, 0.3327, 0.5558], ["Ga", 0.6652, 0.6664, 0.5567], ["Ga", 0.8311, 0.9993, 0.5558], ["Ga", 0.6661, 0.166, 0.5561], ["Ga", 0.833, 0.4994, 0.5556], ["Ga", 0.9997, 0.8327, 0.5562], ["Ga", 0.9987, 0.3323, 0.5562], ["N", 0.0, 0.5, 0.5421], ["N", 0.1667, 0.8333, 0.5421], ["N", 0.0, 0.0, 0.5421], ["N", 0.1667, 0.3333, 0.5421], ["N", 0.3333, 0.6667, 0.5421], ["N", 0.3333, 0.1667, 0.5421], ["N", 0.5, 0.5, 0.5421], ["N", 0.6667, 0.8333, 0.5421], ["N", 0.5, 0.0, 0.5421], ["N", 0.6667, 0.3333, 0.5421], ["N", 0.8333, 0.6667, 0.5421], ["N", 0.8333, 0.1667, 0.5421], ["Ga", 0.0, 0.5, 0.4993], ["Ga", 0.1667, 0.8333, 0.4993], ["Ga", 0.0, 0.0, 0.4993], ["Ga", 0.1667, 0.3333, 0.4993], ["Ga", 0.3333, 0.6667, 0.4993], ["Ga", 0.3333, 0.1667, 0.4993], ["Ga", 0.5, 0.5, 0.4993], ["Ga", 0.6667, 0.8333, 0.4993], ["Ga", 0.5, 0.0, 0.4993], ["Ga", 0.6667, 0.3333, 0.4993], ["Ga", 0.8333, 0.6667, 0.4993], ["Ga", 0.8333, 0.1667, 0.4993], ["N", 0.1667, 0.6667, 0.4853], ["N", 0.3333, 1.0, 0.4853], ["N", 0.1667, 0.1667, 0.4853], ["N", 0.3333, 0.5, 0.4853], ["N", 0.5, 0.8333, 0.4853], ["N", 0.5, 0.3333, 0.4853], ["N", 0.6667, 0.6667, 0.4853], ["N", 0.8333, 1.0, 0.4853], ["N", 0.6667, 0.1667, 0.4853], ["N", 0.8333, 0.5, 0.4853], ["N", 0.0, 0.8333, 0.4853], ["N", 1.0, 0.3333, 0.4853], ["Ga", 0.1667, 0.6667, 0.4426], ["Ga", 0.3333, 1.0, 0.4426], ["Ga", 0.1667, 0.1667, 0.4426], ["Ga", 0.3333, 0.5, 0.4426], ["Ga", 0.5, 0.8333, 0.4426], ["Ga", 0.5, 0.3333, 0.4426], ["Ga", 0.6667, 0.6667, 0.4426], ["Ga", 0.8333, 1.0, 0.4426], ["Ga", 0.6667, 0.1667, 0.4426], ["Ga", 0.8333, 0.5, 0.4426], ["Ga", 0.0, 0.8333, 0.4426], ["Ga", 1.0, 0.3333, 0.4426], ["N", 0.0, 0.5, 0.4286], ["N", 0.1667, 0.8333, 0.4286], ["N", 0.0, 0.0, 0.4286], ["N", 0.1667, 0.3333, 0.4286], ["N", 0.3333, 0.6667, 0.4286], ["N", 0.3333, 0.1667, 0.4286], ["N", 0.5, 0.5, 0.4286], ["N", 0.6667, 0.8333, 0.4286], ["N", 0.5, 0.0, 0.4286], ["N", 0.6667, 0.3333, 0.4286], ["N", 0.8333, 0.6667, 0.4286], ["N", 0.8333, 0.1667, 0.4286], ["Ga", 0.0, 0.5, 0.3859], ["Ga", 0.1667, 0.8333, 0.3859], ["Ga", 0.0, 0.0, 0.3859], ["Ga", 0.1667, 0.3333, 0.3859], ["Ga", 0.3333, 0.6667, 0.3859], ["Ga", 0.3333, 0.1667, 0.3859], ["Ga", 0.5, 0.5, 0.3859], ["Ga", 0.6667, 0.8333, 0.3859], ["Ga", 0.5, 0.0, 0.3859], ["Ga", 0.6667, 0.3333, 0.3859], ["Ga", 0.8333, 0.6667, 0.3859], ["Ga", 0.8333, 0.1667, 0.3859], ["N", 0.1667, 0.6667, 0.3719], ["N", 0.3333, 1.0, 0.3719], ["N", 0.1667, 0.1667, 0.3719], ["N", 0.3333, 0.5, 0.3719], ["N", 0.5, 0.8333, 0.3719], ["N", 0.5, 0.3333, 0.3719], ["N", 0.6667, 0.6667, 0.3719], ["N", 0.8333, 1.0, 0.3719], ["N", 0.6667, 0.1667, 0.3719], ["N", 0.8333, 0.5, 0.3719], ["N", 0.0, 0.8333, 0.3719], ["N", 1.0, 0.3333, 0.3719], ["H", 0.3333, 1.0, 0.3496], ["H", 0.1667, 0.1667, 0.3496], ["H", 0.3333, 0.5, 0.3496], ["H", 0.5, 0.8333, 0.3496], ["H", 0.6667, 0.6667, 0.3496], ["H", 0.6667, 0.1667, 0.3496], ["H", 0.8333, 0.5, 0.3496], ["H", 0.0, 0.8333, 0.3496], ["H", 1.0, 0.3333, 0.3496], ["Ga", 0.0041, 0.5074, 0.0008], ["Ga", 0.1714, 0.8364, 0.0019], ["Ga", 0.0003, 0.0046, 0.9995], ["Ga", 0.1732, 0.3387, 0.9993], ["Ga", 0.3371, 0.6698, 0.0004], ["Ga", 0.331, 0.1652, 0.9997], ["Ga", 0.5037, 0.5049, 0.9998], ["Ga", 0.6717, 0.8372, 0.0017], ["Ga", 0.5039, 0.0062, 0.0011], ["Ga", 0.6739, 0.3391, 0.999], ["Ga", 0.8358, 0.6699, 0.0013], ["Ga", 0.835, 0.1699, 0.0018], ["N", 0.1717, 0.6696, 0.015], ["N", 0.3361, 0.0042, 0.0151], ["N", 0.1678, 0.1698, 0.0137], ["N", 0.3377, 0.5041, 0.0142], ["N", 0.5032, 0.8373, 0.0133], ["N", 0.5016, 0.3346, 0.0115], ["N", 0.6686, 0.6688, 0.0149], ["N", 0.8363, 0.0036, 0.0152], ["N", 0.6696, 0.1728, 0.0144], ["N", 0.837, 0.5045, 0.0148], ["N", 0.0034, 0.8384, 0.0132], ["N", 0.005, 0.3389, 0.0127], ["Ga", 0.1673, 0.6667, 0.0572], ["Ga", 0.3338, 0.0009, 0.0572], ["Ga", 0.1669, 0.167, 0.0565], ["Ga", 0.334, 0.5004, 0.0567], ["Ga", 0.5002, 0.8337, 0.0567], ["Ga", 0.5004, 0.3334, 0.0558], ["Ga", 0.6668, 0.6667, 0.0571], ["Ga", 0.8342, 0.0004, 0.0573], ["Ga", 0.667, 0.1678, 0.0569], ["Ga", 0.8337, 0.5003, 0.057], ["Ga", 0.0005, 0.8344, 0.0565], ["Ga", 0.0013, 0.3343, 0.0564], ["N", 0.0, 0.5, 0.0707], ["N", 0.1667, 0.8333, 0.0707], ["N", 0.0, 0.0, 0.0707], ["N", 0.1667, 0.3333, 0.0707], ["N", 0.3333, 0.6667, 0.0707], ["N", 0.3333, 0.1667, 0.0707], ["N", 0.5, 0.5, 0.0707], ["N", 0.6667, 0.8333, 0.0707], ["N", 0.5, 0.0, 0.0707], ["N", 0.6667, 0.3333, 0.0707], ["N", 0.8333, 0.6667, 0.0707], ["N", 0.8333, 0.1667, 0.0707], ["Ga", 0.0, 0.5, 0.1134], ["Ga", 0.1667, 0.8333, 0.1134], ["Ga", 0.0, 0.0, 0.1134], ["Ga", 0.1667, 0.3333, 0.1134], ["Ga", 0.3333, 0.6667, 0.1134], ["Ga", 0.3333, 0.1667, 0.1134], ["Ga", 0.5, 0.5, 0.1134], ["Ga", 0.6667, 0.8333, 0.1134], ["Ga", 0.5, 0.0, 0.1134], ["Ga", 0.6667, 0.3333, 0.1134], ["Ga", 0.8333, 0.6667, 0.1134], ["Ga", 0.8333, 0.1667, 0.1134], ["N", 0.1667, 0.6667, 0.1274], ["N", 0.3333, 1.0, 0.1274], ["N", 0.1667, 0.1667, 0.1274], ["N", 0.3333, 0.5, 0.1274], ["N", 0.5, 0.8333, 0.1274], ["N", 0.5, 0.3333, 0.1274], ["N", 0.6667, 0.6667, 0.1274], ["N", 0.8333, 1.0, 0.1274], ["N", 0.6667, 0.1667, 0.1274], ["N", 0.8333, 0.5, 0.1274], ["N", 0.0, 0.8333, 0.1274], ["N", 1.0, 0.3333, 0.1274], ["Ga", 0.1667, 0.6667, 0.1702], ["Ga", 0.3333, 1.0, 0.1702], ["Ga", 0.1667, 0.1667, 0.1702], ["Ga", 0.3333, 0.5, 0.1702], ["Ga", 0.5, 0.8333, 0.1702], ["Ga", 0.5, 0.3333, 0.1702], ["Ga", 0.6667, 0.6667, 0.1702], ["Ga", 0.8333, 1.0, 0.1702], ["Ga", 0.6667, 0.1667, 0.1702], ["Ga", 0.8333, 0.5, 0.1702], ["Ga", 0.0, 0.8333, 0.1702], ["Ga", 1.0, 0.3333, 0.1702], ["N", 0.0, 0.5, 0.1841], ["N", 0.1667, 0.8333, 0.1841], ["N", 0.0, 0.0, 0.1841], ["N", 0.1667, 0.3333, 0.1841], ["N", 0.3333, 0.6667, 0.1841], ["N", 0.3333, 0.1667, 0.1841], ["N", 0.5, 0.5, 0.1841], ["N", 0.6667, 0.8333, 0.1841], ["N", 0.5, 0.0, 0.1841], ["N", 0.6667, 0.3333, 0.1841], ["N", 0.8333, 0.6667, 0.1841], ["N", 0.8333, 0.1667, 0.1841], ["Ga", 0.0, 0.5, 0.2269], ["Ga", 0.1667, 0.8333, 0.2269], ["Ga", 0.0, 0.0, 0.2269], ["Ga", 0.1667, 0.3333, 0.2269], ["Ga", 0.3333, 0.6667, 0.2269], ["Ga", 0.3333, 0.1667, 0.2269], ["Ga", 0.5, 0.5, 0.2269], ["Ga", 0.6667, 0.8333, 0.2269], ["Ga", 0.5, 0.0, 0.2269], ["Ga", 0.6667, 0.3333, 0.2269], ["Ga", 0.8333, 0.6667, 0.2269], ["Ga", 0.8333, 0.1667, 0.2269], ["N", 0.1667, 0.6667, 0.2409], ["N", 0.3333, 1.0, 0.2409], ["N", 0.1667, 0.1667, 0.2409], ["N", 0.3333, 0.5, 0.2409], ["N", 0.5, 0.8333, 0.2409], ["N", 0.5, 0.3333, 0.2409], ["N", 0.6667, 0.6667, 0.2409], ["N", 0.8333, 1.0, 0.2409], ["N", 0.6667, 0.1667, 0.2409], ["N", 0.8333, 0.5, 0.2409], ["N", 0.0, 0.8333, 0.2409], ["N", 1.0, 0.3333, 0.2409], ["H", 0.3333, 1.0, 0.2631], ["H", 0.1667, 0.1667, 0.2631], ["H", 0.3333, 0.5, 0.2631], ["H", 0.5, 0.8333, 0.2631], ["H", 0.6667, 0.6667, 0.2631], ["H", 0.6667, 0.1667, 0.2631], ["H", 0.8333, 0.5, 0.2631], ["H", 0.0, 0.8333, 0.2631], ["H", 1.0, 0.3333, 0.2631], ["O", 0.3161, 0.3296, 0.9104], ["O", 0.742, 0.5664, 0.9125], ["O", 0.9299, 0.6186, 0.7978], ["Ti", 0.2065, 0.135, 0.8262], ["Sn", 0.0631, 0.3726, 0.7495], ["Ti", 0.3966, 0.4277, 0.7842], ["O", 0.7963, 0.3135, 0.6996], ["N", 0.6419, 0.4505, 0.7007], ["Ti", 0.7492, 0.5877, 0.7912], ["O", 0.1446, 0.3673, 0.6514], ["O", 0.3696, 0.0678, 0.7617], ["O", 0.9365, 0.7728, 0.8733], ["Ti", 0.8016, 0.4903, 0.6728], ["Ti", 0.1135, 0.6583, 0.7842], ["N", 0.5615, 0.8682, 0.8246], ["O", 0.2679, 0.7744, 0.8044], ["O", 0.9495, 0.4633, 0.653], ["Ti", 0.9433, 0.9223, 0.7979], ["O", 0.84, 0.505, 0.8544], ["O", 0.1931, 0.5165, 0.9154], ["O", 0.7156, 0.7413, 0.7205], ["O", 0.2056, 0.8367, 0.9622], ["O", 0.2072, 0.9983, 0.7077], ["N", 0.6477, 0.3253, 0.6523], ["Ti", 0.5278, 0.6747, 0.8342], ["O", 0.4954, 0.1458, 0.6958], ["O", 0.5132, 0.6628, 0.9136], ["Sn", 0.7648, 0.051, 0.8276], ["Ti", 0.4954, 0.3088, 0.6736], ["Ti", 0.6438, 0.1342, 0.6806], ["O", 0.9805, 0.1748, 0.6959], ["O", 0.874, 0.037, 0.7947], ["O", 0.5523, 0.5745, 0.8018], ["Ti", 0.6902, 0.6879, 0.9395], ["O", 0.2138, 0.3484, 0.9595], ["O", 0.7046, 0.8425, 0.9614], ["Ti", 0.499, 0.1906, 0.7873], ["Ti", 0.3241, 0.4654, 0.6747], ["Ti", 0.1263, 0.8333, 0.8891], ["N", 0.111, 0.4727, 0.7032], ["O", 0.8153, 0.1453, 0.9621], ["O", 0.9912, 0.0292, 0.9591], ["Ti", 0.3644, 0.0143, 0.939], ["O", 0.1473, 0.2574, 0.8253], ["Sn", 0.1427, 0.6671, 0.7159], ["O", 0.1486, 0.0012, 0.7943], ["O", 0.7405, 0.5648, 0.752], ["O", 0.797, 0.2424, 0.8235], ["O", 0.6636, 0.9832, 0.915], ["O", 0.3455, 0.5511, 0.8421], ["N", 0.4467, 0.4375, 0.6524], ["O", 0.2913, 0.1217, 0.9589], ["O", 0.6622, 0.8437, 0.6554], ["Ti", 0.1277, 0.1242, 0.7064], ["Ti", 0.3176, 0.9774, 0.677], ["O", 0.9111, 0.4434, 0.7521], ["O", 0.1137, 0.9967, 0.9023], ["Ti", 0.8169, 0.0232, 0.9387], ["O", 0.8089, 0.1531, 0.6541], ["O", 0.057, 0.3811, 0.8632], ["O", 0.4759, 0.067, 0.8163], ["O", 0.0268, 0.9944, 0.8396], ["Ti", 0.182, 0.69, 0.9379], ["Ti", 0.575, 0.5595, 0.7197], ["O", 0.8185, 0.6299, 0.6512], ["Ti", 0.9934, 0.3416, 0.6777], ["Ti", 0.8544, 0.4279, 0.8212], ["Ti", 0.6409, 0.8533, 0.889], ["Ti", 0.169, 0.4308, 0.8291], ["O", 0.2886, 0.8541, 0.9131], ["O", 0.4431, 0.1492, 0.9099], ["O", 0.8869, 0.3847, 0.912], ["O", 0.2783, 0.2971, 0.6955], ["O", 0.9431, 0.9319, 0.7008], ["O", 0.0529, 0.4901, 0.8099], ["Ti", 0.4192, 0.2706, 0.8879], ["Ti", 0.9416, 0.9414, 0.8779], ["O", 0.9934, 0.1728, 0.9128], ["O", 0.8179, 0.6624, 0.9607], ["O", 0.188, 0.857, 0.6526], ["O", 0.3397, 0.1383, 0.6533], ["O", 0.4477, 0.4464, 0.7472], ["O", 0.1826, 0.5963, 0.7552], ["Ti", 0.0299, 0.3608, 0.9015], ["O", 0.1447, 0.1304, 0.7442], ["O", 0.9474, 0.6443, 0.7055], ["O", 0.6291, 0.2535, 0.7573], ["O", 0.3271, 0.8147, 0.6975], ["O", 0.7221, 0.3762, 0.9596], ["O", 0.6519, 0.9868, 0.6966], ["O", 0.8, 0.7601, 0.8094], ["O", 0.5163, 0.5438, 0.9592], ["Ti", 0.4844, 0.7821, 0.6804], ["O", 0.7968, 0.8454, 0.9111], ["O", 0.9522, 0.8651, 0.7585], ["O", 0.4967, 0.0274, 0.9613], ["O", 0.3801, 0.2608, 0.7991], ["O", 0.0155, 0.5525, 0.9608], ["Ti", 0.3834, 0.8903, 0.8325], ["O", 0.6467, 0.6789, 0.8617], ["Ti", 0.7384, 0.574, 0.8732], ["Ti", 0.188, 0.9842, 0.7536], ["Ti", 0.8904, 0.7761, 0.7235], ["O", 0.3235, 0.6525, 0.959], ["O", 0.5715, 0.4095, 0.8705], ["Ti", 0.751, 0.3937, 0.7347], ["O", 0.3626, 0.6595, 0.652], ["O", 0.0406, 0.6679, 0.9116], ["O", 0.491, 0.9903, 0.6538], ["O", 0.2537, 0.4528, 0.7887], ["O", 0.2352, 0.8612, 0.8576], ["O", 0.1351, 0.7902, 0.7504], ["O", 0.3132, 0.1674, 0.8575], ["Sn", 0.1588, 0.1692, 0.9355], ["Ti", 0.8348, 0.9987, 0.6761], ["N", 0.4598, 0.6238, 0.6993], ["Ti", 0.8512, 0.4991, 0.9365], ["Ti", 0.3604, 0.5319, 0.9345], ["O", 0.9518, 0.0091, 0.6489], ["N", 0.5123, 0.8404, 0.8547], ["O", 0.6836, 0.4064, 0.8047], ["N", 0.7996, 0.9795, 0.8651]]}, "structure_after_r2scan": {"lattice_angstrom": [[9.567, 5.524, 0.0], [-9.567, 5.524, 0.0], [0.0, 0.0, 45.789]], "sites_fractional": [["Ga", 0.9924, 0.4951, 0.6128], ["Ga", 0.165, 0.833, 0.6131], ["Ga", 0.9941, 0.9994, 0.611], ["Ga", 0.1625, 0.334, 0.6118], ["Ga", 0.333, 0.6642, 0.6127], ["Ga", 0.3319, 0.1627, 0.6132], ["Ga", 0.4946, 0.4931, 0.6133], ["Ga", 0.6635, 0.8316, 0.6143], ["Ga", 0.4962, 0.9974, 0.613], ["Ga", 0.6628, 0.3305, 0.6118], ["Ga", 0.8289, 0.6632, 0.6119], ["Ga", 0.8272, 0.1625, 0.6127], ["N", 0.163, 0.663, 0.6004], ["N", 0.3309, 0.9971, 0.5982], ["N", 0.1657, 0.1667, 0.5997], ["N", 0.3305, 0.4981, 0.5981], ["N", 0.498, 0.832, 0.5991], ["N", 0.4959, 0.3286, 0.5978], ["N", 0.6614, 0.6642, 0.5997], ["N", 0.8258, 0.997, 0.5978], ["N", 0.6625, 0.163, 0.5986], ["N", 0.8299, 0.4978, 0.5977], ["N", 0.9973, 0.8321, 0.5993], ["N", 0.9934, 0.3294, 0.5985], ["Ga", 0.1664, 0.6661, 0.5568], ["Ga", 0.3336, 0.0001, 0.5561], ["Ga", 0.1675, 0.1673, 0.5564], ["Ga", 0.3335, 0.5, 0.556], ["Ga", 0.5003, 0.8336, 0.5565], ["Ga", 0.4995, 0.3328, 0.5559], ["Ga", 0.6655, 0.6665, 0.5567], ["Ga", 0.8315, 0.9995, 0.5558], ["Ga", 0.6661, 0.1661, 0.5562], ["Ga", 0.8329, 0.4995, 0.5557], ["Ga", 0.9999, 0.833, 0.5563], ["Ga", 0.9988, 0.3327, 0.5561], ["N", 0.0, 0.5, 0.5421], ["N", 0.1667, 0.8333, 0.5421], ["N", 0.0, 0.0, 0.5421], ["N", 0.1667, 0.3333, 0.5421], ["N", 0.3333, 0.6667, 0.5421], ["N", 0.3333, 0.1667, 0.5421], ["N", 0.5, 0.5, 0.5421], ["N", 0.6667, 0.8333, 0.5421], ["N", 0.5, 0.0, 0.5421], ["N", 0.6667, 0.3333, 0.5421], ["N", 0.8333, 0.6667, 0.5421], ["N", 0.8333, 0.1667, 0.5421], ["Ga", 0.0, 0.5, 0.4993], ["Ga", 0.1667, 0.8333, 0.4993], ["Ga", 0.0, 0.0, 0.4993], ["Ga", 0.1667, 0.3333, 0.4993], ["Ga", 0.3333, 0.6667, 0.4993], ["Ga", 0.3333, 0.1667, 0.4993], ["Ga", 0.5, 0.5, 0.4993], ["Ga", 0.6667, 0.8333, 0.4993], ["Ga", 0.5, 0.0, 0.4993], ["Ga", 0.6667, 0.3333, 0.4993], ["Ga", 0.8333, 0.6667, 0.4993], ["Ga", 0.8333, 0.1667, 0.4993], ["N", 0.1667, 0.6667, 0.4853], ["N", 0.3333, 1.0, 0.4853], ["N", 0.1667, 0.1667, 0.4853], ["N", 0.3333, 0.5, 0.4853], ["N", 0.5, 0.8333, 0.4853], ["N", 0.5, 0.3333, 0.4853], ["N", 0.6667, 0.6667, 0.4853], ["N", 0.8333, 1.0, 0.4853], ["N", 0.6667, 0.1667, 0.4853], ["N", 0.8333, 0.5, 0.4853], ["N", 0.0, 0.8333, 0.4853], ["N", 1.0, 0.3333, 0.4853], ["Ga", 0.1667, 0.6667, 0.4426], ["Ga", 0.3333, 1.0, 0.4426], ["Ga", 0.1667, 0.1667, 0.4426], ["Ga", 0.3333, 0.5, 0.4426], ["Ga", 0.5, 0.8333, 0.4426], ["Ga", 0.5, 0.3333, 0.4426], ["Ga", 0.6667, 0.6667, 0.4426], ["Ga", 0.8333, 1.0, 0.4426], ["Ga", 0.6667, 0.1667, 0.4426], ["Ga", 0.8333, 0.5, 0.4426], ["Ga", 0.0, 0.8333, 0.4426], ["Ga", 1.0, 0.3333, 0.4426], ["N", 0.0, 0.5, 0.4286], ["N", 0.1667, 0.8333, 0.4286], ["N", 0.0, 0.0, 0.4286], ["N", 0.1667, 0.3333, 0.4286], ["N", 0.3333, 0.6667, 0.4286], ["N", 0.3333, 0.1667, 0.4286], ["N", 0.5, 0.5, 0.4286], ["N", 0.6667, 0.8333, 0.4286], ["N", 0.5, 0.0, 0.4286], ["N", 0.6667, 0.3333, 0.4286], ["N", 0.8333, 0.6667, 0.4286], ["N", 0.8333, 0.1667, 0.4286], ["Ga", 0.0, 0.5, 0.3859], ["Ga", 0.1667, 0.8333, 0.3859], ["Ga", 0.0, 0.0, 0.3859], ["Ga", 0.1667, 0.3333, 0.3859], ["Ga", 0.3333, 0.6667, 0.3859], ["Ga", 0.3333, 0.1667, 0.3859], ["Ga", 0.5, 0.5, 0.3859], ["Ga", 0.6667, 0.8333, 0.3859], ["Ga", 0.5, 0.0, 0.3859], ["Ga", 0.6667, 0.3333, 0.3859], ["Ga", 0.8333, 0.6667, 0.3859], ["Ga", 0.8333, 0.1667, 0.3859], ["N", 0.1667, 0.6667, 0.3719], ["N", 0.3333, 1.0, 0.3719], ["N", 0.1667, 0.1667, 0.3719], ["N", 0.3333, 0.5, 0.3719], ["N", 0.5, 0.8333, 0.3719], ["N", 0.5, 0.3333, 0.3719], ["N", 0.6667, 0.6667, 0.3719], ["N", 0.8333, 1.0, 0.3719], ["N", 0.6667, 0.1667, 0.3719], ["N", 0.8333, 0.5, 0.3719], ["N", 0.0, 0.8333, 0.3719], ["N", 1.0, 0.3333, 0.3719], ["H", 0.3333, 1.0, 0.3496], ["H", 0.1667, 0.1667, 0.3496], ["H", 0.3333, 0.5, 0.3496], ["H", 0.5, 0.8333, 0.3496], ["H", 0.6667, 0.6667, 0.3496], ["H", 0.6667, 0.1667, 0.3496], ["H", 0.8333, 0.5, 0.3496], ["H", 0.0, 0.8333, 0.3496], ["H", 1.0, 0.3333, 0.3496], ["Ga", 0.0048, 0.5067, 0.0008], ["Ga", 0.1725, 0.8352, 0.0016], ["Ga", 0.0015, 0.0039, 0.9992], ["Ga", 0.1742, 0.3371, 0.9991], ["Ga", 0.3375, 0.6681, 0.0001], ["Ga", 0.3311, 0.1638, 0.9995], ["Ga", 0.5043, 0.5041, 0.9996], ["Ga", 0.6731, 0.8361, 0.0013], ["Ga", 0.5046, 0.0052, 0.0011], ["Ga", 0.6747, 0.3383, 0.9989], ["Ga", 0.8364, 0.6689, 0.0012], ["Ga", 0.8356, 0.1684, 0.0013], ["N", 0.1728, 0.6687, 0.0151], ["N", 0.3371, 0.0034, 0.0151], ["N", 0.1687, 0.1687, 0.0139], ["N", 0.3384, 0.503, 0.0142], ["N", 0.5044, 0.8362, 0.0131], ["N", 0.5022, 0.3336, 0.0115], ["N", 0.6694, 0.668, 0.0149], ["N", 0.8373, 0.0026, 0.0152], ["N", 0.6707, 0.172, 0.0144], ["N", 0.8378, 0.5038, 0.0149], ["N", 0.0046, 0.8376, 0.0132], ["N", 0.0057, 0.3378, 0.0126], ["Ga", 0.1676, 0.6667, 0.0571], ["Ga", 0.3338, 0.0008, 0.0571], ["Ga", 0.1668, 0.1668, 0.0564], ["Ga", 0.3339, 0.5003, 0.0566], ["Ga", 0.5004, 0.8335, 0.0564], ["Ga", 0.5003, 0.3332, 0.0556], ["Ga", 0.6667, 0.6666, 0.057], ["Ga", 0.8342, 0.0002, 0.0571], ["Ga", 0.6672, 0.1678, 0.0568], ["Ga", 0.8337, 0.5003, 0.057], ["Ga", 0.0005, 0.8343, 0.0564], ["Ga", 0.0014, 0.3342, 0.0561], ["N", 0.0, 0.5, 0.0707], ["N", 0.1667, 0.8333, 0.0707], ["N", 0.0, 0.0, 0.0707], ["N", 0.1667, 0.3333, 0.0707], ["N", 0.3333, 0.6667, 0.0707], ["N", 0.3333, 0.1667, 0.0707], ["N", 0.5, 0.5, 0.0707], ["N", 0.6667, 0.8333, 0.0707], ["N", 0.5, 0.0, 0.0707], ["N", 0.6667, 0.3333, 0.0707], ["N", 0.8333, 0.6667, 0.0707], ["N", 0.8333, 0.1667, 0.0707], ["Ga", 0.0, 0.5, 0.1134], ["Ga", 0.1667, 0.8333, 0.1134], ["Ga", 0.0, 0.0, 0.1134], ["Ga", 0.1667, 0.3333, 0.1134], ["Ga", 0.3333, 0.6667, 0.1134], ["Ga", 0.3333, 0.1667, 0.1134], ["Ga", 0.5, 0.5, 0.1134], ["Ga", 0.6667, 0.8333, 0.1134], ["Ga", 0.5, 0.0, 0.1134], ["Ga", 0.6667, 0.3333, 0.1134], ["Ga", 0.8333, 0.6667, 0.1134], ["Ga", 0.8333, 0.1667, 0.1134], ["N", 0.1667, 0.6667, 0.1274], ["N", 0.3333, 1.0, 0.1274], ["N", 0.1667, 0.1667, 0.1274], ["N", 0.3333, 0.5, 0.1274], ["N", 0.5, 0.8333, 0.1274], ["N", 0.5, 0.3333, 0.1274], ["N", 0.6667, 0.6667, 0.1274], ["N", 0.8333, 1.0, 0.1274], ["N", 0.6667, 0.1667, 0.1274], ["N", 0.8333, 0.5, 0.1274], ["N", 0.0, 0.8333, 0.1274], ["N", 1.0, 0.3333, 0.1274], ["Ga", 0.1667, 0.6667, 0.1702], ["Ga", 0.3333, 1.0, 0.1702], ["Ga", 0.1667, 0.1667, 0.1702], ["Ga", 0.3333, 0.5, 0.1702], ["Ga", 0.5, 0.8333, 0.1702], ["Ga", 0.5, 0.3333, 0.1702], ["Ga", 0.6667, 0.6667, 0.1702], ["Ga", 0.8333, 1.0, 0.1702], ["Ga", 0.6667, 0.1667, 0.1702], ["Ga", 0.8333, 0.5, 0.1702], ["Ga", 0.0, 0.8333, 0.1702], ["Ga", 1.0, 0.3333, 0.1702], ["N", 0.0, 0.5, 0.1841], ["N", 0.1667, 0.8333, 0.1841], ["N", 0.0, 0.0, 0.1841], ["N", 0.1667, 0.3333, 0.1841], ["N", 0.3333, 0.6667, 0.1841], ["N", 0.3333, 0.1667, 0.1841], ["N", 0.5, 0.5, 0.1841], ["N", 0.6667, 0.8333, 0.1841], ["N", 0.5, 0.0, 0.1841], ["N", 0.6667, 0.3333, 0.1841], ["N", 0.8333, 0.6667, 0.1841], ["N", 0.8333, 0.1667, 0.1841], ["Ga", 0.0, 0.5, 0.2269], ["Ga", 0.1667, 0.8333, 0.2269], ["Ga", 0.0, 0.0, 0.2269], ["Ga", 0.1667, 0.3333, 0.2269], ["Ga", 0.3333, 0.6667, 0.2269], ["Ga", 0.3333, 0.1667, 0.2269], ["Ga", 0.5, 0.5, 0.2269], ["Ga", 0.6667, 0.8333, 0.2269], ["Ga", 0.5, 0.0, 0.2269], ["Ga", 0.6667, 0.3333, 0.2269], ["Ga", 0.8333, 0.6667, 0.2269], ["Ga", 0.8333, 0.1667, 0.2269], ["N", 0.1667, 0.6667, 0.2409], ["N", 0.3333, 1.0, 0.2409], ["N", 0.1667, 0.1667, 0.2409], ["N", 0.3333, 0.5, 0.2409], ["N", 0.5, 0.8333, 0.2409], ["N", 0.5, 0.3333, 0.2409], ["N", 0.6667, 0.6667, 0.2409], ["N", 0.8333, 1.0, 0.2409], ["N", 0.6667, 0.1667, 0.2409], ["N", 0.8333, 0.5, 0.2409], ["N", 0.0, 0.8333, 0.2409], ["N", 1.0, 0.3333, 0.2409], ["H", 0.3333, 1.0, 0.2631], ["H", 0.1667, 0.1667, 0.2631], ["H", 0.3333, 0.5, 0.2631], ["H", 0.5, 0.8333, 0.2631], ["H", 0.6667, 0.6667, 0.2631], ["H", 0.6667, 0.1667, 0.2631], ["H", 0.8333, 0.5, 0.2631], ["H", 0.0, 0.8333, 0.2631], ["H", 1.0, 0.3333, 0.2631], ["O", 0.3199, 0.3266, 0.9106], ["O", 0.7458, 0.5644, 0.9127], ["O", 0.9354, 0.6157, 0.7984], ["Ti", 0.2148, 0.1321, 0.8261], ["Sn", 0.0667, 0.3735, 0.747], ["Ti", 0.4029, 0.4252, 0.7844], ["O", 0.8017, 0.3157, 0.7003], ["N", 0.6488, 0.4539, 0.701], ["Ti", 0.7553, 0.5864, 0.7916], ["O", 0.1512, 0.3722, 0.6512], ["O", 0.3767, 0.0661, 0.7617], ["O", 0.9382, 0.7681, 0.8735], ["Ti", 0.8111, 0.4991, 0.673], ["Ti", 0.116, 0.6505, 0.7838], ["N", 0.563, 0.8639, 0.8247], ["O", 0.269, 0.7644, 0.8052], ["O", 0.9542, 0.4682, 0.6531], ["Ti", 0.9525, 0.923, 0.7966], ["O", 0.8476, 0.5016, 0.8555], ["O", 0.1947, 0.5119, 0.916], ["O", 0.7229, 0.7415, 0.7223], ["O", 0.209, 0.8329, 0.9625], ["O", 0.2106, 0.9991, 0.708], ["N", 0.6558, 0.3259, 0.6531], ["Ti", 0.5287, 0.6699, 0.8346], ["O", 0.5013, 0.1501, 0.6961], ["O", 0.5153, 0.6573, 0.9137], ["Sn", 0.7682, 0.0468, 0.8264], ["Ti", 0.5037, 0.3126, 0.6733], ["Ti", 0.6515, 0.1428, 0.6809], ["O", 0.9872, 0.1827, 0.6958], ["O", 0.8874, 0.0425, 0.7948], ["O", 0.5568, 0.5693, 0.8029], ["Ti", 0.6946, 0.6854, 0.9389], ["O", 0.2177, 0.343, 0.9598], ["O", 0.7085, 0.8396, 0.9614], ["Ti", 0.5045, 0.1863, 0.7872], ["Ti", 0.332, 0.4724, 0.674], ["Ti", 0.1282, 0.8268, 0.8889], ["N", 0.1164, 0.4786, 0.7027], ["O", 0.8169, 0.1401, 0.9621], ["O", 0.995, 0.0272, 0.9591], ["Ti", 0.365, 0.0091, 0.9392], ["O", 0.1597, 0.2572, 0.8285], ["Sn", 0.152, 0.6727, 0.7158], ["O", 0.1554, 0.0024, 0.7938], ["O", 0.74, 0.5553, 0.753], ["O", 0.7995, 0.2381, 0.8243], ["O", 0.6648, 0.9765, 0.9152], ["O", 0.3473, 0.5513, 0.8441], ["N", 0.4555, 0.4416, 0.6529], ["O", 0.2906, 0.1162, 0.9592], ["O", 0.6686, 0.8491, 0.6552], ["Ti", 0.1353, 0.1307, 0.706], ["Ti", 0.325, 0.98, 0.6762], ["O", 0.921, 0.4503, 0.7524], ["O", 0.1162, 0.9923, 0.9025], ["Ti", 0.818, 0.0188, 0.9381], ["O", 0.8163, 0.1605, 0.6541], ["O", 0.0583, 0.3806, 0.8632], ["O", 0.4794, 0.0623, 0.8167], ["O", 0.0344, 0.9907, 0.8399], ["Ti", 0.1846, 0.6848, 0.9377], ["Ti", 0.58, 0.562, 0.7197], ["O", 0.8212, 0.6344, 0.6515], ["Ti", 0.0018, 0.3476, 0.6765], ["Ti", 0.8593, 0.4255, 0.8216], ["Ti", 0.6443, 0.8479, 0.8885], ["Ti", 0.1759, 0.4298, 0.8289], ["O", 0.2906, 0.8486, 0.9136], ["O", 0.4447, 0.1459, 0.9108], ["O", 0.8878, 0.3793, 0.9127], ["O", 0.2829, 0.3043, 0.6957], ["O", 0.9466, 0.9414, 0.7012], ["O", 0.0561, 0.4851, 0.8098], ["Ti", 0.4216, 0.2643, 0.8877], ["Ti", 0.9479, 0.9385, 0.8767], ["O", 0.9971, 0.1716, 0.9129], ["O", 0.8198, 0.6612, 0.961], ["O", 0.1918, 0.8585, 0.6528], ["O", 0.3454, 0.1422, 0.6535], ["O", 0.4511, 0.4491, 0.7473], ["O", 0.1922, 0.5957, 0.7549], ["Ti", 0.0319, 0.358, 0.9012], ["O", 0.154, 0.1344, 0.7439], ["O", 0.9543, 0.6496, 0.7053], ["O", 0.6397, 0.2543, 0.7585], ["O", 0.3359, 0.821, 0.6979], ["O", 0.7239, 0.3746, 0.96], ["O", 0.6592, 0.9922, 0.6963], ["O", 0.8095, 0.762, 0.8091], ["O", 0.5186, 0.5417, 0.9594], ["Ti", 0.4933, 0.7881, 0.6804], ["O", 0.8005, 0.8429, 0.911], ["O", 0.9628, 0.8676, 0.7575], ["O", 0.4987, 0.0246, 0.9614], ["O", 0.3879, 0.2587, 0.7995], ["O", 0.0167, 0.551, 0.9611], ["Ti", 0.3867, 0.8845, 0.832], ["O", 0.6492, 0.6728, 0.862], ["Ti", 0.7423, 0.5688, 0.8729], ["Ti", 0.1956, 0.9854, 0.7521], ["Ti", 0.8995, 0.7837, 0.7219], ["O", 0.3243, 0.6469, 0.9592], ["O", 0.5758, 0.4031, 0.8714], ["Ti", 0.7574, 0.395, 0.7352], ["O", 0.3671, 0.6606, 0.6525], ["O", 0.0428, 0.6622, 0.9117], ["O", 0.4941, 0.9938, 0.654], ["O", 0.2595, 0.4495, 0.7902], ["O", 0.2385, 0.8545, 0.8582], ["O", 0.1451, 0.7911, 0.7507], ["O", 0.3191, 0.1561, 0.8578], ["Sn", 0.1609, 0.1649, 0.9349], ["Ti", 0.8407, 0.0072, 0.6757], ["N", 0.4677, 0.6297, 0.6994], ["Ti", 0.8532, 0.495, 0.9362], ["Ti", 0.3632, 0.5255, 0.934], ["O", 0.9603, 0.0155, 0.6493], ["N", 0.5186, 0.8366, 0.8548], ["O", 0.6898, 0.4073, 0.8066], ["N", 0.8011, 0.9738, 0.8645]]}, "definitions": "The barrier for holes is the channel's valence edge less the insulator's, and that for electrons is the insulator's conduction edge less the channel's. By our own rule, the glass's valence edge passes over one filled level for every 20 anions, which in oxides usually puts it 0.2 to 0.7 eV under the highest, and with nitrogen can put it further. Its conduction edge passes over up to as many empty levels that are spread over fewer than ten atoms.", "run_times": ["r²SCAN and HSE06 on the channel's crystal (4 atoms): 11 s on 16 vCPUs (Intel Xeon).", "melt, quench and vibrations of the glass with PET-MAD, 6 runs (107 atoms): 1,695 to 3,002 s each on 4 vCPUs (AMD EPYC).", "r²SCAN relaxation of the glass in the DFT code, 6 runs (107 atoms): 358 to 1,811 s each on 16 vCPUs (Intel Xeon).", "levels of the glass in the DFT code, once with HSE06 and twice with dielectric-dependent PBE0, 6 runs (107 atoms): 450 to 1,489 s each on 16 vCPUs (Intel Xeon).", "melt and quench of the insulator on the channel with PET-MAD, 10 runs (290 atoms): 1,040 to 1,725 s each on 16 vCPUs (AMD EPYC).", "r²SCAN relaxation of the stack in the DFT code, 10 runs (380 atoms): 795 to 1,694 s each on 16 vCPUs (Intel Xeon)."]}